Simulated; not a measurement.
{"formula": "Ca2YSe3", "space_group": "P-3m1", "property": "Bader charges", "method": {"name": "r²SCAN+rVV10, with Bader's analysis of the density", "program": "our DFT code", "known_error": "In our tests on over 100 crystals, our DFT code's and VASP's mean charges of an element differed by 0.01 e in the median, and by about 0.3 e at most, in perchlorates, where our DFT code's match a calculation with all the electrons."}, "notes": ["Sites are numbered by element in the order of the structure's list, and are given only where an element's atoms differ by 0.05 e or more.", "A Bader charge is not an oxidation state: in a salt it's usually smaller, and in an alloy it also counts how the atoms share the space.", "Our own script averages the atoms' charges, and gives any maximum of the density on a bond between two like atoms of a non-metal or metalloid to those atoms.", "Electrons between the atoms, as in an electride, count as an atom's unless the density has a maximum there."], "values": {"mean_charges_e": {"Ca": 1.46, "Y": 1.76, "Se": -1.56}, "charges_of_unlike_sites_e": {"Se1": -1.52, "Se2": -1.58}, "mean_basin_volumes_Å3": {"Ca": 13.6, "Y": 16.2, "Se": 35.1}}, "structure": {"cell": {"a": 4.108, "c": 10.186}, "sites": [["Ca", "2d", "1/3", "2/3", 0.3328], ["Y", "1a", 0, 0, 0], ["Se", "1b", 0, 0, 0.5], ["Se", "2d", "1/3", "2/3", 0.8367]], "relaxed_in": "r²SCAN+rVV10", "starting_structure": "a calculated one from the Open Quantum Materials Database"}, "ground_state": {"method": "r²SCAN+rVV10", "program": "our DFT code", "energy_above_hull_meV_per_atom": 10, "magnetic_order": "none"}, "run_times": {"this_property": ["Our DFT code, r²SCAN+rVV10 single point with Bader charges (6 atoms, 576 k-points): 17 s on 4 vCPUs (AMD EPYC)."]}}